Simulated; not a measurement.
{"formula": "Sr2CaAg4Zn3", "space_group": "P-4m2", "property": "electric field gradients and quadrupole couplings", "method": {"name": "r²SCAN", "program": "dft", "known_error": "In our tests on 74 crystals, 83 quadrupole couplings of various elements lay typically 10% from the measured ones, and within 25% four times in five, though small ones can be far off."}, "notes": ["The gradients are for atoms at rest. Vzz is the tensor's principal value of largest size. A coupling is the size of eQVzz/h, for the isotope's tabulated quadrupole moment Q (Stone, IAEA, INDC(NDS)-0833, 2021). A site's number counts its element's sites in the structure's order."], "structure": {"cell": {"a": 4.46, "c": 11.952}, "sites": [["Sr", "2g", 0, 0.5, 0.276], ["Ca", "1a", 0, 0, 0], ["Ag", "1c", 0.5, 0.5, 0.5], ["Ag", "1d", 0, 0, 0.5], ["Ag", "2g", 0, 0.5, 0.8376], ["Zn", "1b", 0.5, 0.5, 0], ["Zn", "2g", 0, 0.5, 0.6191]], "relaxed_in": "r²SCAN", "starting_structure": "a calculated one from the Alexandria database"}, "values": {"sites": {"Sr": {"Vzz_1e21_V_per_m2": 2.05, "asymmetry": 0.51, "isotope": "87Sr", "quadrupole_coupling_size_MHz": 15.1, "highest_NQR_line_MHz": 2.46}, "Ca": {"Vzz_1e21_V_per_m2": 1.48, "asymmetry": 0.0, "isotope": "43Ca", "quadrupole_coupling_size_MHz": 1.46, "highest_NQR_line_MHz": 0.313}, "Ag1": {"Vzz_1e21_V_per_m2": 3.1, "asymmetry": 0.0}, "Ag2": {"Vzz_1e21_V_per_m2": 2.65, "asymmetry": 0.0}, "Ag3": {"Vzz_1e21_V_per_m2": 9.74, "asymmetry": 0.75}, "Zn1": {"Vzz_1e21_V_per_m2": -1.95, "asymmetry": 0.0, "Vzz_axis": "along c", "isotope": "67Zn", "quadrupole_coupling_size_MHz": 5.74, "highest_NQR_line_MHz": 1.72}, "Zn2": {"Vzz_1e21_V_per_m2": -2.16, "asymmetry": 0.14, "Vzz_axis": "along c (towards a neighbouring Ag)", "isotope": "67Zn", "quadrupole_coupling_size_MHz": 6.36, "highest_NQR_line_MHz": 1.9}}}, "ground_state": {"method": "r²SCAN", "program": "dft", "energy_above_hull_meV_per_atom": 77, "magnetic_order": "none"}, "notes_on_the_results": {"notes": ["At Sr, Ca, Ag1, Ag2 and Ag3, a coarser mesh of k-points may change the gradient by up to a quarter, or by 0.04 × 10²¹ V/m² where it is small."]}, "run_times": {"this_property": ["r²SCAN single point with electric field gradients, 2 runs (10 atoms): 19 s (784 k-points) and 42 s (1,620 k-points) on 16 vCPUs."]}}